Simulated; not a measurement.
{"formula": "BaMn2P2", "space_group": "I4/mmm", "property": "the thermal expansion, the Grüneisen parameter, and the volume and bulk modulus when warm", "method": {"name": "quasi-harmonic phonons, starting from the crystal as relaxed in r²SCAN", "program": "The DFT code; the learned potential PET-OMat", "settings": {"functional": "r2SCAN", "axes": false}, "run_in": "r²SCAN", "by_quantity": ["bulk modulus: r²SCAN, Reuss's bound at 300 K", "Grüneisen parameter: r²SCAN, quasi-harmonic to first order, at 300 K", "heat capacity: r²SCAN, quasi-harmonic to first order, at constant pressure, with the electrons' part, if any, at 300 K", "linear thermal expansion: r²SCAN, quasi-harmonic to first order, at 300 K; a mean over directions", "mean linear thermal expansion: r²SCAN, quasi-harmonic to first order; a mean over directions"], "in_general": "Phonons at a few wavevectors are calculated with the crystal pulled and pushed, after relaxing it in the chosen functional. Grüneisen's relation gives the expansion, at the volume of 0 K. Further anharmonicity and magnetic disorder are left out. For 50 simple crystals at 300 K, PBEsol and r²SCAN were typically 5–10% off measurement, and one time in ten a quarter off (Adachi, 2009; Corruccini and Gniewek, 1961; others). The DFT code gives the forces and stresses. Our own scripts take the compliance and the phonons by finite differences, and sum over the modes. Learned potentials, on structures that they relaxed, usually guide the choice of wavevectors and swelling.", "caveats": ["Learned potentials only chose its wavevectors and screened its stability.", "Here the full approximation takes each frequency as a straight line in the strain. In our test on seven cubic crystals, a fifth to a third of its rise over the first-order value came from that simplification.", "This first-order formula was chosen here over the full quasi-harmonic one because it matched measured expansions better, and this crystal may have been among those compared."]}, "notes": ["Thermal expansion, quasi-harmonic to first order, in the DFT code with r²SCAN. The phonons are frozen waves at 3 special wavevectors, in supercells of up to 10 atoms, with the crystal pulled and pushed by up to 0.8%. The wavevectors were chosen by the learned potential PET-OMat, which gives 14.7 × 10⁻⁶/K for the mean coefficient, on a structure that the potential relaxed and DFT didn't. In our tests such a set typically missed a denser one's mean coefficient by 1%, and one time in ten by 4%."], "structure": {"cell": {"a": 4.036, "c": 13.07}, "sites": [["Ba", "2a", 0, 0, 0], ["Mn", "4d", 0, 0.5, 0.25], ["P", "4e", 0, 0, 0.3544]], "relaxed_in": "r²SCAN", "starting_structure": "a measured one from the Crystallography Open Database"}, "values": {"mean_linear_thermal_expansion_at_300_K_by_r²SCAN_in_10⁻⁶/K": 16.0, "mean_linear_thermal_expansion_from_300_to_1000_K_by_r²SCAN_in_10⁻⁶/K": 16.6, "mean_Grüneisen_parameter_at_300_K_by_r²SCAN": 1.44, "thermal_pressure_coefficient_at_300_K_by_r²SCAN_in_MPa/K": 2.57, "Reuss_bulk_modulus_at_300_K_by_r²SCAN_in_GPa": "51.8 (and 54.6 at 0 K without vibrations)", "heat_capacity_at_constant_pressure_at_300_K_by_r²SCAN_in_J/(K·mol_of_atoms)": 23.5, "volume_at_300_K_with_vibrations_by_r²SCAN_in_Å³_per_atom": "21.64 (and 21.30 without them)", "mean_linear_thermal_expansion_at_300_K_in_the_full_quasi-harmonic_approximation_by_r²SCAN_in_10⁻⁶/K": 17.5, "share_of_the_positive_part_of_the_expansion_at_300_K_that_modes_with_a_negative_Grüneisen_parameter_cancel_by_r²SCAN_in_%": 0}, "notes_on_the_results": {"notes": ["At 300 K the mean linear coefficient is 16.0 × 10⁻⁶/K. The mean coefficient is 11.4 at 100 K, 14.9 at 200 K, 16.4 at 400 K, 16.6 at 500 K, 16.8 at 700 K and 16.9 at 1000 K, and averages 16.6 from 300 to 1000 K. By 1300 K its mean length has changed by over 1.7%, beyond which this first-order theory isn't trusted. At face value, and if the crystal stays solid, it gives 16.9 at 1300 K. The modes and the stiffness are kept as at 0 K, so a real crystal's coefficient usually rises further when hot.", "At 300 K the coefficient is the mean Grüneisen parameter, 1.44, times the heat capacity, 1.79 J/(K cm³), over three times the bulk modulus, 53.6 GPa by Reuss's bound, all at the volume that zero-point motion gives at 0 K. The first two multiply to the thermal pressure coefficient, by which the pressure rises at fixed volume: 2.57 MPa/K. The full quasi-harmonic approximation, which lets the crystal soften as it swells, gives 17.5 × 10⁻⁶/K, and in insulators tends to overshoot. Here the full approximation takes each frequency as a straight line in the strain. In our test on seven cubic crystals, a fifth to a third of its rise over the first-order value came from that simplification.", "The lowest third of the modes, at 84 cm⁻¹ on average and with 60% of their kinetic energy on Ba, have a Grüneisen parameter of 2.19, and add 8.6 × 10⁻⁶/K to the mean coefficient. For the middle third (184 cm⁻¹, 62% on Mn) those are 0.88 and 3.3, and for the highest (290 cm⁻¹, 71% on P) 1.18 and 4.0. In our test, a finer set of wavevectors typically moved such a parameter by under 0.1, but by up to 0.4, and a frequency by up to 6%. No mode at these wavevectors has a negative Grüneisen parameter.", "Zero-point motion changes the static crystal's volume by +0.56%, and warming to 300 K by a further +1.06%, which makes 21.64 Å³ per atom. That takes the bulk modulus from the static crystal's 54.6 GPa to 51.8. The heat capacity at 300 K is 23.1 J/(K·mol of atoms) at constant volume, and 23.5 at constant pressure.", "The calculated modes' frequencies follow, in cm⁻¹ at the volume of 0 K, with each one's Grüneisen parameter under an even pressure in brackets. At the zone-boundary point q = (0, 0, 1), which stands for 25.0% of the zone: 2 × 53 (3.24), 2 × 54 (3.46), 97 (1.20), 105 (1.19), 2 × 163 (0.63), 173 (1.30), 264 (0.66), 2 × 285 (1.33), 2 × 288 (1.22), 332 (0.98). At q = (1/2, 0, 1/2), which stands for 50.0% of the zone: 46 (4.70), 71 (3.07), 91 (0.42), 117 (0.81), 125 (1.25), 128 (1.01), 131 (1.00), 196 (1.00), 197 (1.04), 271 (0.97), 271 (0.88), 283 (1.29), 286 (1.26), 296 (1.09), 302 (1.17). At q = (1/2, 1/2, 0), which stands for 25.0% of the zone: 67 (3.32), 89 (1.73), 90 (1.51), 124 (0.64), 125 (0.46), 168 (0.65), 170 (1.08), 172 (1.10), 181 (0.74), 258 (0.54), 264 (0.64), 283 (1.29), 285 (1.30), 294 (1.33), 313 (1.27). Here q is in the reciprocal axes of the conventional cell.", "In DFT the crystal is stable at the wavevectors that were calculated, near the volume that zero-point motion gives it, and hasn't been tested elsewhere. It is stable throughout the zone in the learned potential PET-OMat, on a structure that the potential relaxed and DFT didn't. Left out are defects, melting and other changes of phase, and any anharmonicity beyond the modes' shift with strain. The spins keep their order at 0 K, so what its loss does to the volume, which makes Invar and other magnets shrink, is left out too."], "on_the_method": {"caveats": ["The wavevectors were chosen by the learned potential PET-OMat, which gives 14.7 × 10⁻⁶/K for the mean coefficient, on a structure that the potential relaxed and DFT didn't. In our tests such a set typically missed a denser one's mean coefficient by 1%, and one time in ten by 4%.", "For the middle third (184 cm⁻¹, 62% on Mn) those are 0.88 and 3.3, and for the highest (290 cm⁻¹, 71% on P) 1.18 and 4.0. In our test, a finer set of wavevectors typically moved such a parameter by under 0.1, but by up to 0.4, and a frequency by up to 6%."]}}, "run_times": {"this_calculation": ["The learned potential PET-OMat, relaxation, and quasi-harmonic phonons in supercells (5-atom unit cell): 32 s on 4 vCPUs (AMD EPYC).", "r²SCAN single point, 10 runs (5 atoms, 512 k-points, spin-polarised): 11 to 13 s each on 4 vCPUs (AMD EPYC), summing to 2.0 min.", "r²SCAN single point, 22 runs (10 atoms, spin-polarised): from 22 s (240 k-points) to 80 s (288 k-points) on 16 vCPUs, summing to 13 min.", "Together these used 3.7 vCPU-hours."]}}